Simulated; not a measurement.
{"formula": "ZnMnCr2O6", "space_group": "R3", "property": "phonon spectrum", "method": {"name": "harmonic phonons by finite displacements in r²SCAN+U", "program": "The DFT code for the forces and phonopy 4.13 for the interpolation, with our own scripts for the force constants and sums", "known_error": "In our tests of r²SCAN on magnetic insulators, mostly with a U, the highest optical frequency at Γ, without any longitudinal shift, was typically 1% from the measured one and at worst 35% (17 crystals), and the entropy, which lacks the spins' part, up to 22% too low (4)."}, "notes": ["The force constants are from frozen waves at 4 distinct wavevectors, on a superlattice that is at least 9 Å across.", "The LO–TO splitting is from Born charges and ε∞ found by perturbation theory with PBEsol+U, on the crystal as relaxed in PBEsol+U, with a U of 2.8 eV on Cr and 3.9 eV on Mn, so the longitudinal modes and the highest frequency are less sure than the rest.", "On a superlattice under 10 Å across the displacements may be off by 5% or more, since it has few of the long waves on which they rest.", "The sums over the modes are given whether or not the crystal survives to each temperature, and leave out anharmonicity, thermal expansion and the spins' part.", "An instability between the calculated wavevectors could be missed, as could a weak one to a uniform strain.", "The Debye temperature is that of a Debye spectrum with the same mean frequency, and can lie far from the usual one, which rests on the sound waves.", "The dispersion's lines are in the reciprocal axes of the conventional cell, and run from Γ up to the wave that doubles the primitive cell. A point with * is interpolated, which is least sure for the lowest branches, and can make a real mode imaginary. At ζ = 0 the longitudinal modes have their shift for that direction. On a superlattice under 10 Å across, a low mode with * can be off by half or more, as one was in our test of HfVGe.", "Wavevectors q are in the reciprocal axes of the conventional cell.", "The remaining notes are on the crystal's structure and ground state.", "In our tests on oxides, the gap in r²SCAN with a U missed measured ones by 0.5 eV on average, and was about as often too wide as too narrow.", "r²SCAN+U can choose the wrong magnetic order, or give one to a crystal that really has none."], "structure": {"cell": {"a": 4.999, "c": 13.525}, "sites": [["Zn", "3a", 0, 0, 0], ["Mn", "3a", 0, 0, 0.4803], ["Cr", "3a", 0, 0, 0.2822], ["Cr", "3a", 0, 0, 0.7903], ["O", "9b", 0.0161, 0.2998, 0.3861], ["O", "9b", 0.0205, 0.674, 0.5468]], "relaxed_in": "r²SCAN+U (U = 1.7 eV on Mn and 1 eV on Cr)", "starting_structure": "a calculated one from the Alexandria database"}, "values": {"has_imaginary_modes": false, "highest_frequency_cm-1": 677, "optical_frequencies_at_gamma_cm-1": [141, 207, 207, 278, 305, 305, 324, 324, 361, 399, 399, 417, 422, 422, 445, 488, 488, 520, 522, 522, 526, 576, 576, 611, 611, 627, 650], "frequencies_at_zone_boundary_cm-1": {"q = (1/2, 0, 1/2)": [117, 139, 150, 158, 194, 237, 265, 272, 285, 306, 337, 345, 374, 390, 405, 420, 445, 449, 476, 494, 516, 526, 532, 561, 578, 588, 618, 642, 651, 670], "q = (0, 1/2, 1)": [118, 151, 157, 178, 203, 226, 234, 260, 284, 298, 318, 358, 368, 403, 410, 430, 436, 447, 479, 512, 523, 528, 544, 552, 581, 595, 615, 624, 645, 652], "q = (0, 0, 3/2)": [127, 127, 141, 171, 171, 245, 251, 287, 287, 332, 350, 350, 395, 395, 395, 428, 428, 439, 486, 486, 518, 518, 532, 582, 582, 602, 602, 624, 651, 677]}, "dispersion_cm-1": {"(ζ, 0, 0)": {"ζ = 0": [0, 0, 0, 141, 207, 215, 278, 305, 306, 323, 324, 361, 399, 400, 417, 422, 424, 445, 488, 488, 520, 522, 526, 571, 576, 606, 611, 627, 643, 650], "ζ = 3/4*": [118, 120, 153, 183, 199, 215, 252, 267, 280, 333, 338, 358, 379, 394, 399, 420, 439, 445, 483, 500, 514, 527, 539, 568, 581, 594, 605, 635, 648, 662], "ζ = 3/2": [118, 151, 157, 178, 203, 226, 234, 260, 284, 298, 318, 358, 368, 403, 410, 430, 436, 447, 479, 512, 523, 528, 544, 552, 581, 595, 615, 624, 645, 652]}, "(ζ, ζ, 0)": {"ζ = 0": [0, 0, 0, 141, 207, 215, 278, 305, 306, 323, 324, 361, 399, 400, 417, 422, 424, 445, 488, 488, 520, 522, 526, 571, 576, 606, 611, 627, 643, 650], "ζ = 1/3*": [120, 145, 158, 180, 198, 218, 236, 267, 301, 311, 326, 343, 376, 387, 406, 424, 442, 451, 472, 507, 520, 528, 536, 556, 573, 588, 618, 637, 652, 662], "ζ = 1/2": [118, 151, 157, 178, 203, 226, 234, 260, 284, 298, 318, 358, 368, 403, 410, 430, 436, 447, 479, 512, 523, 528, 544, 552, 581, 595, 615, 624, 645, 652]}, "(0, 0, ζ)": {"ζ = 0": [0, 0, 0, 152, 207, 207, 283, 305, 305, 323, 323, 376, 399, 399, 422, 422, 427, 448, 488, 488, 522, 522, 525, 576, 576, 611, 611, 622, 628, 650], "ζ = 3/4*": [79, 79, 127, 167, 187, 204, 275, 285, 295, 340, 345, 364, 391, 401, 403, 422, 427, 450, 484, 490, 520, 521, 527, 578, 581, 602, 611, 619, 643, 666], "ζ = 3/2": [127, 127, 141, 171, 171, 245, 251, 287, 287, 332, 350, 350, 395, 395, 395, 428, 428, 439, 486, 486, 518, 518, 532, 582, 582, 602, 602, 624, 651, 677]}}, "density_of_states": {"bin_width_cm-1": 40, "percent_of_modes": [0, 0, 3, 7, 6, 5, 6, 5, 7, 7, 9, 7, 7, 9, 9, 7, 7]}, "mean_frequency_cm-1": 404, "mean_frequency_by_element_cm-1": {"Zn": 179, "Mn": 344, "Cr": 319, "O": 480}, "debye_temperature_of_the_mean_frequency_K": 775, "widest_gap_cm-1": 19, "branch_groups": [{"branches": 18, "range_cm-1": [0, 453], "kinetic_energy_percent": {"O": 41, "Cr": 30, "Zn": 16, "Mn": 13}}, {"branches": 12, "range_cm-1": [472, 677], "kinetic_energy_percent": {"O": 89}}], "zero_point_energy_meV_per_atom": 75.1, "vibrational_free_energy_meV_per_atom": {"50 K": 75, "100 K": 74, "200 K": 69, "298 K": 57, "600 K": -15, "1000 K": -164}, "vibrational_entropy_J_per_K_mol_atoms": {"50 K": 0.4, "100 K": 2.5, "200 K": 8.7, "298 K": 15.0, "600 K": 29.5, "1000 K": 41.6}, "isochoric_heat_capacity_J_per_K_mol_atoms": {"50 K": 1.3, "100 K": 5.2, "200 K": 13.3, "298 K": 18.0, "600 K": 22.8, "1000 K": 24.1}, "isochoric_specific_heat_at_298_K_J_per_g_K": 0.563, "mean_on_site_force_constant_N_per_m": {"Zn": 154, "Mn": 450, "Cr": 359, "O": 234}, "rms_displacement_along_one_axis_at_298_K_Å": {"Zn": 0.074, "Mn": 0.052, "Cr": 0.053, "O": 0.066}, "rms_displacement_along_one_axis_at_0_K_Å": {"Zn": 0.041, "Mn": 0.033, "Cr": 0.035, "O": 0.05}, "rms_displacement_by_axis_at_298_K_Å": {"Zn": {"c": 0.086, "perpendicular to c": 0.067}, "Mn": {"c": 0.053, "perpendicular to c": 0.051}, "Cr": {"c": 0.055, "perpendicular to c": 0.052}, "O": {"c": 0.068, "perpendicular to c": 0.064}}}, "ground_state": {"method": "r²SCAN+U", "program": "dft", "energy_above_hull_meV_per_atom": 48, "magnetic_order": "ferromagnetic"}, "notes_on_the_results": {"notes": ["The optical frequencies at Γ are without the shift of the longitudinal modes, which takes none above the highest.", "The zone's boundary is listed only where a wave doubles the cell. The softest mode there has 83% of its kinetic energy on Zn and 10% on Cr, and moves the atoms mostly along c. Zn moves furthest.", "The forces are those of its calculated ferromagnetic order at 0 K."]}, "run_times": {"this_property": ["r²SCAN+U single point, 93 runs (spin-polarised): from 14 s (10 atoms, 288 k-points) to 2.0 min (20 atoms, 144 k-points) on 16 vCPUs (Intel Xeon), summing to 64 min.", "PBEsol+U single point, 2 runs (10 atoms, spin-polarised): 7 s (98 k-points) and 20 s (432 k-points) on 4 vCPUs (Intel Xeon).", "PBEsol+U relaxation (10 atoms, 98 k-points, spin-polarised, 6 steps): 13 s on 4 vCPUs (Intel Xeon).", "PBEsol+U single point with band energies, 2 runs (10 atoms, 432 k-points, spin-polarised): 18 s (bands at 29 k-points) and 25 s (bands at 92 k-points) on 4 vCPUs (Intel Xeon).", "PBEsol+U DFPT permittivity and Born charges with their ground state (10 atoms, 6×6×6 k-mesh, further k-points of its own for the field's response, spin-polarised): 28 s on 16 vCPUs (Intel Xeon).", "phonopy, phonon spectrum and thermal properties from given force constants (10 atoms): 7 s on 4 vCPUs (Intel Xeon).", "phonopy, phonon density of states from given force constants (10 atoms): 3 s on 4 vCPUs (Intel Xeon).", "phonopy, phonon dispersion from given force constants (10 atoms): 2 s on 4 vCPUs (Intel Xeon).", "Together these used 17 vCPU-hours."]}}